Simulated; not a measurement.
{"formula": "BiSbO4", "space_group": "C2/c", "property": "point defect", "of": {"defect": "Sb on Bi's site"}, "method": {"name": "HSE06 supercell at one k-point, with the atoms held where r²SCAN left them after a search in PBEsol, and corrected for its size", "program": "VASP 6.6.1, with our DFT code for the band gap and the permittivities, and pydefect 0.10.1 for the correction", "known_error": "This sort of defect wasn't checked systematically, but donors' levels deeper than 0.1 eV were 0.3 eV from measured ones on average, and anion vacancies' 0.5 eV."}, "notes": ["Charges from +2 to −2 were calculated, in a supercell of 60 atoms whose images lie 9.5 Å apart. There, at one mean-value k-point, away from Γ, VASP relaxed 16 defect structures with PBEsol, and then, with r²SCAN, the best at each charge that the defect held. A relaxation stops, often at its first step in the second functional, once it is predicted to gain under 4 meV more in the first or 8 meV in the second, and that gain is counted. One that runs out of steps may have up to 50 meV left. The size correction (after Kumagai and Oba) uses a static permittivity of 15 to 25 by axis.", "An electron that might trap itself beside it wasn't sought. Only the nearest neighbours are listed, so longer bonds may be left out.", "In such a compound of Bi, HSE06's gap may be too wide as well as too narrow, and the levels' depths err with it.", "The remaining notes are on the crystal's structure and ground state.", "With spin–orbit coupling a gap in r²SCAN is usually too narrow, so it needn't be nearer the real one than the gap without."], "caution": "Some of these results are doubtful; see the notes after them.", "structure": {"cell": {"a": 12.056, "b": 4.917, "c": 5.507, "beta": 104.96}, "sites": [["Bi", "4e", 0, 0.2379, 0.25], ["Sb", "4c", 0.25, 0.25, 0], ["O", "8f", 0.0963, 0.0921, 0.9614], ["O", "8f", 0.1879, 0.4599, 0.6828]], "relaxed_in": "r²SCAN", "starting_structure": "a measured one from the Crystallography Open Database"}, "values": {"host_band_gap_eV": 4.29, "stable_charges": [1, 0], "transition_levels": [{"charges": "+1/0", "above_valence_band_eV": 0.72, "below_conduction_band_eV": 3.57}]}, "ground_state": {"method": "r²SCAN", "program": "our DFT code", "energy_above_hull_meV_per_atom": 0, "magnetic_order": "none"}, "notes_on_the_results": {"notes": ["VASP then ran HSE06 on four of the defect's structures and on the perfect cell, with the atoms held. Those are the states that were stable in r²SCAN or might become so, and the hybrid hasn't tested any other charge. The valence-band top is the perfect cell's highest level, moved by r²SCAN's step from its k-point to the true top, and the gap of 4.3 eV is HSE06's by our DFT code. These values leave out spin–orbit coupling, which narrows the ground state's gap by 0.19 eV.", "As the Fermi level rises through the gap, the defect's charge goes from +1 to 0. (+1/0) lies 0.72 eV above the valence-band top and 3.57 eV below the conduction-band bottom. No negative state was found to be stable in the gap.", "Counting from the valence-band top, the study from r²SCAN's energies, in the same gap, has (+2/+1) at 0.38 eV; (+1/0) at 0.92 eV.", "At a charge of 0, it has 4 O at 2.01 to 2.22 Å, where Bi had 4 O at 2.15 to 2.31 Å. At a charge of +1, with one unpaired electron and 63% of the atoms' spin on one Sb and two O, it has 4 O at 1.94 to 2.13 Å, where Bi had 4 O at 2.15 to 2.31 Å, and lies 0.3 Å off the site.", "At a charge of +2, HSE06 leaves a force of 1.2 eV/Å, net of any in the perfect cell, on an atom of a localised state that misses being stable by 0.07 eV, so that state might gain up to some tenths of an eV by relaxing.", "The remaining notes are on the crystal's structure and ground state.", "Without spin–orbit coupling, a wide gap in r²SCAN of an oxide of Bi is typically within about 10% of the measured edge of absorption."]}, "run_times": {"this_property": ["Our DFT code, r²SCAN single point (12 atoms, 60 k-points): 7 s on 4 vCPUs (AMD EPYC).", "Our DFT code, HSE06 single point with band energies (12 atoms, 48 k-points, bands at 1 k-point): 37 s on 16 vCPUs (AMD EPYC).", "Our DFT code, r²SCAN single point with band energies (12 atoms, 120 k-points, bands at 4 k-points): 11 s on 4 vCPUs (AMD EPYC).", "Our DFT code, r²SCAN DFPT Γ-point phonons, permittivity and Born charges with their ground state (12 atoms, 60 k-points, further k-points of its own for the field's response): 15 s on 16 vCPUs (AMD EPYC).", "pydefect, finite-size charge corrections, 24 runs: 2 to 5 s each on 4 vCPUs (AMD EPYC), summing to 63 s.", "Its runs, timed or not, include those on the perfect crystal, and the semilocal search for the defect's structures."]}}